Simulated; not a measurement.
{"formula": "TlAgRe2O8", "space_group": "C2/m", "property": "spin–orbit splittings at the band edges", "method": {"name": "r²SCAN with spin–orbit coupling", "program": "dft", "known_error": "In our tests on 11 semiconductors with no atom heavier than tellurium, r²SCAN's split-off energies were typically 5% under the measured ones (in Carrier and Wei, arXiv:cond-mat/0403409), while its gaps are usually too narrow, and its spin splittings have had only one test against measurement (Sakano et al., arXiv:1205.3005)."}, "notes": ["The bands, and so the gap, were made self-consistent with spin–orbit coupling, with no atom moved.", "The crystal has an inversion, which with time reversal keeps every level twofold, so no band's spins are split.", "Coordinates of k are in the reciprocal axes of the conventional cell.", "The remaining notes are on the crystal's structure and ground state.", "r²SCAN+rVV10 puts Cu's and Ag's filled d levels too high, so such a compound's gap is typically 0.8 to 1.5 eV too narrow, and can close."], "caution": "The crystal's structure or ground state is in some doubt; see the notes after the results.", "structure": {"cell": {"a": 10.422, "b": 5.68, "c": 6.978, "beta": 112.49}, "sites": [["Tl", "2a", 0, 0, 0], ["Ag", "2d", 0, 0.5, 0.5], ["Re", "4i", 0.2189, 0, 0.6881], ["O", "4i", 0.1593, 0, 0.4198], ["O", "4i", 0.3985, 0, 0.788], ["O", "8j", 0.1546, 0.2464, 0.7685]], "relaxed_in": "r²SCAN+rVV10", "starting_structure": "a calculated one from the Alexandria database"}, "values": {"r²SCAN_gap_without_the_coupling_eV": 3.04, "r²SCAN_gap_with_the_coupling_eV": 2.94, "valence_top_at": "near k = (0.21, 0.5, 0.42)", "conduction_bottom_at": "zone-boundary point k = (0.5, 0.5, 0)", "valence_spin_splitting_meV": 0, "valence_spin_splitting_coefficient_α_eV_Å": 0, "conduction_spin_splitting_meV": 0, "conduction_spin_splitting_coefficient_α_eV_Å": 0}, "ground_state": {"method": "r²SCAN+rVV10", "program": "dft", "energy_above_hull_meV_per_atom": 44, "magnetic_order": "none"}, "notes_on_the_results": {"notes": ["Without the coupling, neither edge is a threefold level that lies clear of the other bands, so no split-off energy is given.", "The remaining notes are on the crystal's structure and ground state.", "The crystal's relaxation moved far from the starting structure.", "The crystal's strongest bonds, judged by their lengths, formed layers before its relaxation, and now form a three-dimensional network."]}, "run_times": {"this_property": ["r²SCAN single point, 2 runs (12 atoms): 6 s (48 k-points) and 17 s (245 k-points) on 4 vCPUs (Intel Xeon).", "r²SCAN single point with band energies (12 atoms, 48 k-points, bands at 108 k-points): 6 s on 16 vCPUs (Intel Xeon).", "r²SCAN single point with band energies, 2 runs (12 atoms, 48 k-points): 9 s (bands at 79 k-points) and 12 s (bands at 17 k-points) on 4 vCPUs.", "r²SCAN+SOC single point with band energies (12 atoms, 48 k-points, with a search for the band edges over many further k-points): 17 s on 16 vCPUs (Intel Xeon).", "Together these used 9.1 vCPU-minutes."]}}